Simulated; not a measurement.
{"formula": "Mg14ZnSi", "space_group": "P-6m2", "property": "electric field gradients and quadrupole couplings", "method": {"name": "r²SCAN", "program": "dft", "known_error": "In our tests on 74 crystals, 83 quadrupole couplings of various elements lay typically 10% from the measured ones, and within 25% four times in five, though small ones can be far off."}, "notes": ["The gradients are for atoms at rest. Vzz is the tensor's principal value of largest size. A coupling is the size of eQVzz/h, for the isotope's tabulated quadrupole moment Q (Stone, IAEA, INDC(NDS)-0833, 2021). A site's number counts its element's sites in the structure's order."], "caution": "Some of these results are doubtful; see the notes after them.", "structure": {"cell": {"a": 6.219, "c": 10.08}, "sites": [["Mg", "2g", 0, 0, 0.2497], ["Mg", "3j", 0.8334, 0.1666, 0], ["Mg", "3k", 0.8344, 0.1656, 0.5], ["Mg", "6n", 0.4969, 0.5031, 0.2512], ["Zn", "1c", "1/3", "2/3", 0], ["Si", "1d", "1/3", "2/3", 0.5]], "relaxed_in": "r²SCAN", "starting_structure": "a calculated one from the Alexandria database"}, "values": {"sites": {"Mg1": {"Vzz_1e21_V_per_m2": 0.04}, "Mg2": {"Vzz_1e21_V_per_m2": -0.32, "asymmetry": 0.89, "isotope": "25Mg", "quadrupole_coupling_size_MHz": 1.52, "highest_NQR_line_MHz": 0.409}, "Mg3": {"Vzz_1e21_V_per_m2": 0.59, "asymmetry": 0.25, "isotope": "25Mg", "quadrupole_coupling_size_MHz": 2.83, "highest_NQR_line_MHz": 0.839}, "Mg4": {"Vzz_1e21_V_per_m2": 0.33, "asymmetry": 0.86, "isotope": "25Mg", "quadrupole_coupling_size_MHz": 1.58, "highest_NQR_line_MHz": 0.427}, "Zn": {"Vzz_1e21_V_per_m2": -0.22, "asymmetry": 0.0, "Vzz_axis": "along c", "isotope": "67Zn", "quadrupole_coupling_size_MHz": 0.64, "highest_NQR_line_MHz": 0.192}, "Si": {"Vzz_1e21_V_per_m2": 0.8, "asymmetry": 0.0}}}, "ground_state": {"method": "r²SCAN", "program": "dft", "energy_above_hull_meV_per_atom": 84, "magnetic_order": "none"}, "notes_on_the_results": {"notes": ["At Zn, a coarser mesh of k-points changes the gradient by 22%.", "At Mg1, Mg2, Mg3, Mg4 and Si, a coarser mesh of k-points may change the gradient by up to a quarter, or by 0.04 × 10²¹ V/m² where it is small.", "At Mg1 the asymmetry comes out as 0.00, and 25Mg's coupling and highest NQR line as 0.185 and 0.055 MHz. Only Vzz is given as a value, and it shows only that the gradient is near zero, since in a metal so small a one may be mostly the k-mesh's noise.", "Where the asymmetry is near 1, Vzz's sign and axis say little.", "The remaining notes are on the crystal's structure and ground state.", "Learned potentials relaxed some other structures of this formula and put them higher, and DFT didn't calculate them, so one may still be lower."]}, "run_times": {"this_property": ["r²SCAN single point with electric field gradients (16 atoms, 700 k-points): 13 s on 16 vCPUs (Intel Xeon).", "r²SCAN single point with electric field gradients (16 atoms, 320 k-points): 34 s on 4 vCPUs (Intel Xeon).", "Together these used 5.7 vCPU-minutes."]}}